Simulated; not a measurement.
{"formula": "Ba2OSe", "space_group": "Pmn2_1", "property": "point defect", "of": {"defect": "F on Se's site"}, "method": {"name": "HSE06 supercell at one k-point, with the atoms held where r²SCAN+rVV10 left them after a search in PBEsol, and corrected for its size", "program": "VASP 6.6.1, with our DFT code for the band gap and the permittivities, and pydefect 0.10.1 for the correction"}, "notes": ["Charges from +1 to −1 were calculated, in a supercell of 48 atoms whose images lie 10.7 Å apart. There, at one mean-value k-point, away from Γ, VASP relaxed eleven defect structures with PBEsol, and then, with r²SCAN+rVV10, the best at each charge that the defect held. A relaxation stops, often at its first step in the second functional, once it is predicted to gain under 4 meV more in the first or 8 meV in the second, and that gain is counted. One that runs out of steps may have up to 50 meV left. The size correction (after Kumagai and Oba) uses a static permittivity of 13 to 22 by axis.", "Only the nearest neighbours are listed, so longer bonds may be left out.", "The remaining notes are on the crystal's structure and ground state.", "The gap in r²SCAN+rVV10 is typically 20 to 30% too narrow, by our tests."], "caution": "Some of these results are doubtful; see the notes after them.", "values": {"host_band_gap_eV": 2.9, "stable_charges": [1, 0], "transition_levels": [{"charges": "+1/0", "above_valence_band_eV": 2.87, "below_conduction_band_eV": 0.03}]}, "structure": {"cell": {"a": 4.107, "b": 8.483, "c": 6.553}, "sites": [["Ba", "2a", 0, 0.07, 0], ["Ba", "2a", 0, 0.6508, 0.0856], ["O", "2a", 0, 0.1251, 0.6207], ["Se", "2a", 0, 0.6479, 0.5933]], "relaxed_in": "r²SCAN+rVV10", "starting_structure": "a calculated one from the Open Quantum Materials Database"}, "ground_state": {"method": "r²SCAN+rVV10", "program": "our DFT code", "energy_above_hull_meV_per_atom": 104, "magnetic_order": "none"}, "notes_on_the_results": {"notes": ["VASP then ran HSE06 on two of the defect's structures and on the perfect cell, with the atoms held. Those are the states that were stable in r²SCAN or might become so, and the hybrid hasn't tested any other charge. The valence-band top is the perfect cell's highest level, moved by r²SCAN's step from its k-point to the true top, and the gap of 2.9 eV is HSE06's by our DFT code.", "As the Fermi level rises through the gap, the defect's charge goes from +1 to 0. (+1/0) lies 2.87 eV above the valence-band top and 0.03 eV below the conduction-band bottom. No negative state was found to be stable in the gap.", "Counting from the valence-band top, the study from r²SCAN+rVV10's energies, in the same gap, has (+1/0) at 2.74 eV.", "At a charge of +1, it has 3 Ba at 2.67 Å, where Se had 6 Ba at 3.21 to 3.33 Å (of which 3 Ba are now 4.01 to 4.08 Å away), and lies 0.9 Å off the site. At a charge of 0, with one unpaired electron and 78% of the atoms' spin on four Ba, it has 3 Ba at 2.64 Å, where Se had 6 Ba at 3.21 to 3.33 Å (of which 3 Ba are now 3.78 to 4.09 Å away), and lies 1.2 Å off the site.", "At a charge of −1 the extra electrons spread widely from each of the search's usual starting structures that settled in PBEsol, whose conduction band lies too low. So four distorted starting structures were relaxed again at a k-point where that band lies 0.37 eV higher. None gave a settled structure with those electrons localised in the gap. A DX centre isn't ruled out.", "HSE06 often makes so wide a gap too narrow, by a few tenths of an eV or, in the widest, by over 2 eV, so levels may lie further from one edge or both than is given, and one just inside the true gap may be missed.", "The remaining notes are on the crystal's structure and ground state.", "Another structure of this formula, one built by analogy with a form of Ba₂OTe, in space group P4/nmm, lies 75 meV per atom below the crystal."], "on_the_method": {"known_error": "Twenty donors' levels were 0.13 eV from measured ones on average, but the eight deeper than 0.1 eV were 0.3 off and the worst 1.2."}}, "run_times": {"this_property": ["Our DFT code, r²SCAN single point, 2 runs (8 atoms): 15 s (54 k-points) and 27 s (168 k-points) on 4 vCPUs (Intel Xeon).", "Our DFT code, r²SCAN single point with band energies, 3 runs (8 atoms): from 15 s (54 k-points, bands at 4 k-points) to 45 s (54 k-points, bands at 84 k-points) on 4 vCPUs (Intel Xeon), summing to 77 s.", "Our DFT code, HSE06 single point with band energies (8 atoms, 54 k-points, bands at 4 k-points): 80 s on 16 vCPUs (Intel Xeon).", "Our DFT code, r²SCAN DFPT Γ-point phonons, permittivity and Born charges with their ground state (8 atoms, 72 k-points, further k-points of its own for the field's response): 55 s on 16 vCPUs (Intel Xeon).", "pydefect, finite-size charge corrections, 11 runs: 2 to 3 s each on 4 vCPUs (AMD EPYC), summing to 25 s.", "Its runs, timed or not, include those on the perfect crystal, and the semilocal search for the defect's structures."]}}